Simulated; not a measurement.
{"formula": "GaCrSbO6", "space_group": "P4_2nm", "property": "band gap", "method": {"name": "HSE06, without phonons or spin–orbit coupling, but for the values that name the coupling", "program": "dft", "known_error": "In our tests on 44 magnetic insulators of 3d metals, HSE06 missed the measured gap, mostly an edge of absorption, by 0.7 eV on average, and was usually too wide."}, "notes": ["Whether the gap is direct is judged in the zone of the magnetic cell, which is twice as large as the crystal's primitive cell and folds its bands.", "That is with the moments along c, and is only an estimate, since a magnet's band edges may be other states in the two methods.", "The remaining notes are on the crystal's structure and ground state.", "r²SCAN+U can choose the wrong magnetic order, or give one to a crystal that really has none."], "caution": "The crystal's structure or ground state is in some doubt; see the notes after the results.", "values": {"band_gap_eV": 2.18, "gap_type": "indirect", "least_direct_gap_eV": 2.35, "band_gap_with_spin_orbit_eV": 2.18, "sizes_of_the_largest_moments_within_atomic_spheres_μB": {"Cr": 1.73}}, "structure": {"cell": {"a": 4.528, "c": 9.055}, "sites": [["Ga", "2a", 0, 0, 0], ["Cr", "2a", 0, 0, 0.3319], ["Sb", "2a", 0, 0, 0.6651], ["O", "4c", 0.1921, 0.1921, 0.1686], ["O", "4c", 0.1942, 0.1942, 0.4945], ["O", "4c", 0.2029, 0.2029, 0.8325]], "relaxed_in": "r²SCAN+U (U = 1 eV on Cr)", "starting_structure": "a calculated one from the Alexandria database"}, "ground_state": {"method": "r²SCAN+U", "program": "dft", "energy_above_hull_meV_per_atom": 27, "band_gap_eV": 0.84, "band_gap_with_spin_orbit_eV": 0.84, "magnetic_order": "antiferromagnetic", "kind_of_order_is_decided_in_this_method": false}, "notes_on_the_results": {"notes": ["Spin–orbit coupling doesn't change the gap in r²SCAN+U on this structure, and so is taken not to change HSE06's.", "The remaining notes are on the crystal's structure and ground state.", "The magnetic order is undecided, since the lowest states are too close to rank with confidence.", "The gap depends on the order: in r²SCAN+U and on the same k-points, another state, with a net moment of 2.0 μB per formula unit, has a gap that is 0.29 eV narrower."]}, "run_times": {"this_property": ["HSE06 single point with band energies (36 atoms, 32 k-points, bands at 4 k-points, spin-polarised): 2.4 min on 32 vCPUs (AMD EPYC)."]}}